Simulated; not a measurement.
{"formula": "KAgMnI4", "space_group": "I-4", "property": "magnetic ground state among collinear orders", "method": {"name": "r²SCAN+U+rVV10 (U = 1.7 eV on Mn)", "program": "dft", "known_error": "On oxides and halides with a U in our tests, it told rightly whether a magnet has a net moment or is an antiferromagnet in 158 of 184, missed measured ordered moments by 0.3 μB on average, and gave an order to 10 of 11 that really have none. Its competing phases and elements may have used any of our builds. Put on one zero, their energies agreed within 0.13 meV per atom in nine of ten, but about one magnetic run in fifty ended in another state."}, "notes": ["The moments are spins alone, and a site's is that within a sphere whose radius is about 0.4 of its atom's shortest bond.", "The values with spin–orbit coupling rest on a further run, with no atom moved and the spins started along c. All the others leave it out.", "In our tests on five chlorides and bromides, the gap in r²SCAN with a U was up to 1.5 eV too narrow.", "With spin–orbit coupling a gap in r²SCAN+U+rVV10 is usually too narrow, so it needn't be nearer the real one than the gap without."], "caution": "Some of these results are doubtful; see the notes after them.", "values": {"magnetic_order": "antiferromagnetic", "kind_of_order_is_decided_in_this_method": true, "net_moment_μB_per_formula_unit": 0.0, "site_moments_μB": {"Mn": [4.56, -4.56]}, "with_spin_orbit": {"sizes_of_spin_moments_μB": {"Mn": 4.56}}, "without_it_on_the_same_k_points": {"sizes_of_spin_moments_μB": {"Mn": 4.56}}, "list_of_orders": [{"order": "the ground state's order (spins opposed in half of the Mn–Mn pairs at 7.10 Å)", "energy_meV_per_magnetic_atom": -1.0}, {"order": "spins opposed in all of the Mn–Mn pairs at 7.10 Å", "energy_meV_per_magnetic_atom": -0.9}, {"order": "parallel spins", "energy_meV_per_magnetic_atom": 0}]}, "structure": {"cell": {"a": 7.829, "c": 8.902}, "sites": [["K", "2a", 0, 0, 0], ["Ag", "2b", 0, 0, 0.5], ["Mn", "2c", 0, 0.5, 0.25], ["I", "8g", 0.2049, 0.2283, 0.3338]], "relaxed_in": "r²SCAN+U+rVV10 (U = 1.7 eV on Mn)", "starting_structure": "a calculated one from the Alexandria database"}, "ground_state": {"method": "r²SCAN+U+rVV10", "program": "dft", "energy_above_hull_meV_per_atom": 63}, "notes_on_the_results": {"notes": ["By their coarse meshes of k-points, the list's energies can be several meV off.", "The crystal's relaxation moved far from the starting structure.", "Spins are opposed in half of the Mn–Mn pairs at 7.10 Å and in all at 7.83 Å. The spins form alternating (110) layers, 5.5 Å apart. With its spins parallel, the net moment is 5.00 μB per formula unit, which counts the spin outside the spheres too. The spins lie 7.1 Å or more apart and hardly couple, so they would be paramagnetic at all but the lowest temperatures.", "This is the lowest state found from six collinear starts. The list's distances and energies, per Mn, are from rougher runs with fewer k-points, on the structure relaxed from parallel spins. With the full k-points, and relaxed only where that promised a gain, this state lies 1.0 meV per Mn below parallel spins. Relaxing this order promised next to no gain, so its structure is the one to which the parallel start relaxed."]}}